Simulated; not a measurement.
{"material": "amorphous Zr₀.₆Hf₀.₄O₂ on SiGe", "family": "amorphous insulators on silicon, germanium and other cubic channels", "design": {"channel": "SiGe", "host": "Zr", "guest": "Hf", "share": 0.4, "nitrogen": 0}, "what": "one cell of amorphous Zr₀.₆Hf₀.₄O₂", "formula": "Hf13Zr20O66", "method": "Quenched from the melt with the learned potential PET-MAD, which also gave the vibrations, and relaxed with its cell in r²SCAN (our DFT code). The gap with vibrations is from one snapshot, so its difference from the gap at rest is noisy. A gap is at Γ. It passes over one filled level for every 20 anions, and up to as many empty ones that are spread over fewer than ten atoms. The optical permittivity is from r²SCAN in VASP.", "check_against_measurements": {"summary": "This method failed its check, against internal photoemission from one group on 12 channels and photoemission from seven groups on silicon. Between channels, a change in the insulator's conduction edge over the channel's valence edge was 0.68 eV off (root mean square), where 0.5 was allowed and predicting no change gives 0.70. A change of insulator was 0.69 eV off for electrons, against 0.64, and 0.87 for holes, against 0.92. Without silica, both were about twice as far off as predicting no change. Against internal photoemission, the conduction edges of insulators other than silica lay 0.5 eV too low on silicon, on average, and 0.5 eV too high on germanium. Barriers for holes were 0.7 eV too high on average, and Al₂O₃'s and HfO₂'s on silicon 0.9 to 2.3 eV too high. Nine of the alloy channels weren't compared, SiGe among them. The channel's gap, which the barrier for electrons subtracts, is unchecked, as are the density, the permittivity and the bonds.", "properties": {}}, "caveats": ["By our own rule, a cell is partly crystallised if its cations' strongest Bragg peak is over half a perfect crystal's. Glassy ones have 0.15 to 0.4 of it, and some lie between.", "The hybrid's gaps of these glasses can miss those of real films by about 2 eV either way. Silica's is 9.9 eV against a measured 8.9 (Afanas'ev and Stesmans, 2000)."], "quench_ps": 14.1, "partly_crystallised": false, "density_g_cm3": 7.058, "optical_permittivity_zz": 4.584, "gap_ev": {"r2scan": 4.411, "hse06": 5.228, "dielectric_dependent_pbe0": 5.691, "dielectric_dependent_pbe0_with_vibrations": 5.568}, "cations": {"Hf": {"anions_around": 6.846, "median_bond_angstrom": 2.13}, "Zr": {"anions_around": 6.8, "median_bond_angstrom": 2.131}}, "largest_force_left_ev_angstrom": 0.046, "structure_from_learned_potential": {"lattice_angstrom": [[10.738, 0.0, 0.0], [0.0, 10.738, 0.0], [0.0, 0.0, 10.738]], "sites_fractional": [["O", 0.2919, 0.2989, 0.2844], ["Hf", 0.7843, 0.5895, 0.9834], ["Zr", 0.3274, 0.6858, 0.9891], ["O", 0.1474, 0.914, 0.6689], ["O", 0.3155, 0.2777, 0.0322], ["O", 0.1335, 0.5757, 0.3176], ["O", 0.4114, 0.5127, 0.9284], ["Hf", 0.4891, 0.9659, 0.415], ["O", 0.175, 0.7934, 0.0515], ["O", 0.3853, 0.6422, 0.6696], ["Zr", 0.1198, 0.1947, 0.3517], ["O", 0.6966, 0.932, 0.0706], ["O", 0.8463, 0.5736, 0.7986], ["O", 0.6739, 0.8743, 0.3034], ["O", 0.9739, 0.5953, 0.0008], ["Zr", 0.9909, 0.4987, 0.4263], ["O", 0.792, 0.4303, 0.075], ["O", 0.8176, 0.3703, 0.2914], ["Zr", 0.8351, 0.7221, 0.6747], ["O", 0.6035, 0.0373, 0.5528], ["O", 0.5161, 0.1335, 0.0215], ["Zr", 0.9128, 0.2903, 0.1331], ["O", 0.9186, 0.3595, 0.7802], ["O", 0.4049, 0.1894, 0.5748], ["Zr", 0.7842, 0.7299, 0.3758], ["O", 0.035, 0.6937, 0.723], ["O", 0.7193, 0.8055, 0.5439], ["O", 0.9902, 0.1091, 0.213], ["Zr", 0.421, 0.3239, 0.435], ["O", 0.1761, 0.3594, 0.7913], ["Hf", 0.2396, 0.0832, 0.6067], ["Zr", 0.2223, 0.741, 0.6982], ["O", 0.3305, 0.9655, 0.4977], ["O", 0.1409, 0.8207, 0.2892], ["O", 0.5687, 0.0159, 0.8084], ["O", 0.3209, 0.0877, 0.7841], ["O", 0.647, 0.6018, 0.3758], ["Zr", 0.3405, 0.4616, 0.7567], ["O", 0.9515, 0.8613, 0.1379], ["O", 0.4871, 0.8122, 0.9833], ["O", 0.4006, 0.6993, 0.1748], ["Zr", 0.7672, 0.2814, 0.4571], ["Hf", 0.5156, 0.6036, 0.5331], ["O", 0.4727, 0.1494, 0.345], ["O", 0.0927, 0.0446, 0.4679], ["Zr", 0.3934, 0.1379, 0.1737], ["Hf", 0.4122, 0.9702, 0.905], ["O", 0.2045, 0.5667, 0.0911], ["Zr", 0.0362, 0.5225, 0.8084], ["Zr", 0.3012, 0.6837, 0.3439], ["O", 0.2237, 0.0737, 0.2434], ["Zr", 0.2069, 0.391, 0.1353], ["O", 0.0704, 0.3014, 0.0187], ["O", 0.3085, 0.8268, 0.8441], ["Zr", 0.8231, 0.9925, 0.2105], ["O", 0.0701, 0.4736, 0.6009], ["O", 0.2016, 0.7293, 0.5082], ["O", 0.923, 0.9034, 0.6198], ["O", 0.6743, 0.6499, 0.1262], ["O", 0.6612, 0.254, 0.8542], ["Zr", 0.7, 0.0786, 0.9417], ["Hf", 0.666, 0.4706, 0.2372], ["O", 0.6506, 0.2918, 0.6165], ["Zr", 0.7877, 0.9985, 0.5198], ["O", 0.531, 0.3847, 0.1469], ["Hf", 0.5615, 0.8097, 0.1538], ["O", 0.0655, 0.0329, 0.9546], ["Zr", 0.0663, 0.8603, 0.476], ["Hf", 0.0135, 0.2846, 0.6334], ["O", 0.8345, 0.4347, 0.5533], ["Hf", 0.1227, 0.9601, 0.1273], ["Hf", 0.9747, 0.9561, 0.7997], ["Hf", 0.738, 0.42, 0.73], ["O", 0.3881, 0.526, 0.3917], ["O", 0.4527, 0.9516, 0.2216], ["O", 0.0847, 0.1367, 0.7333], ["O", 0.8965, 0.8997, 0.3786], ["Hf", 0.0524, 0.6815, 0.1618], ["O", 0.2133, 0.5982, 0.8361], ["O", 0.9762, 0.2957, 0.4447], ["Zr", 0.1825, 0.1822, 0.9015], ["O", 0.434, 0.3027, 0.8031], ["O", 0.9297, 0.6781, 0.4988], ["O", 0.2851, 0.0378, 0.0257], ["O", 0.6504, 0.4885, 0.8911], ["Hf", 0.5381, 0.1721, 0.7003], ["O", 0.8411, 0.0713, 0.8273], ["O", 0.0576, 0.3553, 0.2461], ["O", 0.5988, 0.3625, 0.3866], ["O", 0.4564, 0.765, 0.4326], ["O", 0.191, 0.2515, 0.524], ["O", 0.7895, 0.1554, 0.0941], ["O", 0.8489, 0.8184, 0.8358], ["Zr", 0.5267, 0.3511, 0.9633], ["O", 0.6646, 0.586, 0.6483], ["O", 0.8997, 0.6177, 0.2682], ["O", 0.8573, 0.1604, 0.5894], ["O", 0.4425, 0.4328, 0.5945], ["O", 0.769, 0.1087, 0.3607]]}, "structure_after_r2scan": {"lattice_angstrom": [[10.753, -0.233, 0.261], [-0.233, 10.612, -0.071], [0.261, -0.071, 10.734]], "sites_fractional": [["O", 0.2916, 0.3015, 0.2828], ["Hf", 0.7907, 0.6186, 0.9684], ["Zr", 0.3256, 0.6897, 0.9839], ["O", 0.1423, 0.9164, 0.672], ["O", 0.3217, 0.2846, 0.0305], ["O", 0.1428, 0.5696, 0.3085], ["O", 0.4124, 0.5216, 0.9273], ["Hf", 0.4839, 0.9718, 0.4124], ["O", 0.1764, 0.7964, 0.0546], ["O", 0.3918, 0.6543, 0.664], ["Zr", 0.1174, 0.1945, 0.3509], ["O", 0.6954, 0.9359, 0.0692], ["O", 0.8546, 0.5616, 0.7864], ["O", 0.6778, 0.8708, 0.2985], ["O", 0.9743, 0.603, 0.993], ["Zr", 0.9906, 0.4943, 0.4276], ["O", 0.7995, 0.4389, 0.0723], ["O", 0.8198, 0.3676, 0.2911], ["Zr", 0.8247, 0.7082, 0.6676], ["O", 0.5969, 0.0318, 0.5538], ["O", 0.5137, 0.1313, 0.0207], ["Zr", 0.9108, 0.3046, 0.1266], ["O", 0.9179, 0.3489, 0.7819], ["O", 0.406, 0.1904, 0.5724], ["Zr", 0.7924, 0.7331, 0.3646], ["O", 0.0361, 0.7094, 0.7383], ["O", 0.7102, 0.7913, 0.5397], ["O", 0.9949, 0.101, 0.2134], ["Zr", 0.4191, 0.3282, 0.4341], ["O", 0.1823, 0.3611, 0.7885], ["Hf", 0.2382, 0.0881, 0.6062], ["Zr", 0.2263, 0.7481, 0.6947], ["O", 0.3203, 0.9616, 0.4948], ["O", 0.1287, 0.8201, 0.2926], ["O", 0.5715, 0.0169, 0.8079], ["O", 0.3289, 0.0893, 0.7819], ["O", 0.6522, 0.602, 0.3724], ["Zr", 0.3468, 0.4681, 0.7544], ["O", 0.942, 0.8509, 0.1436], ["O", 0.4834, 0.8201, 0.9858], ["O", 0.3941, 0.6929, 0.1714], ["Zr", 0.7611, 0.2798, 0.4569], ["Hf", 0.5273, 0.6147, 0.5317], ["O", 0.4698, 0.1551, 0.342], ["O", 0.0866, 0.0496, 0.4783], ["Zr", 0.3916, 0.1436, 0.175], ["Hf", 0.4122, 0.9759, 0.9096], ["O", 0.1935, 0.5642, 0.0744], ["Zr", 0.0397, 0.52, 0.8048], ["Zr", 0.3058, 0.6805, 0.3483], ["O", 0.2247, 0.0676, 0.2522], ["Zr", 0.2117, 0.3963, 0.1376], ["O", 0.0779, 0.3012, 0.018], ["O", 0.3104, 0.8312, 0.8426], ["Zr", 0.8225, 0.9946, 0.2089], ["O", 0.0656, 0.4747, 0.6045], ["O", 0.1962, 0.7273, 0.5079], ["O", 0.9093, 0.8957, 0.6315], ["O", 0.6795, 0.6546, 0.1265], ["O", 0.6624, 0.2568, 0.8544], ["Zr", 0.7019, 0.0823, 0.941], ["Hf", 0.6752, 0.4701, 0.2312], ["O", 0.6451, 0.2916, 0.6166], ["Zr", 0.7825, 0.994, 0.5281], ["O", 0.5341, 0.3816, 0.1488], ["Hf", 0.5602, 0.8097, 0.1532], ["O", 0.0665, 0.0207, 0.9516], ["Zr", 0.0639, 0.8597, 0.4791], ["Hf", 0.0119, 0.2749, 0.6351], ["O", 0.8318, 0.4377, 0.5507], ["Hf", 0.1191, 0.9617, 0.1323], ["Hf", 0.9763, 0.9245, 0.8089], ["Hf", 0.7384, 0.4117, 0.7357], ["O", 0.392, 0.5291, 0.3948], ["O", 0.4546, 0.9525, 0.2222], ["O", 0.0882, 0.1376, 0.7364], ["O", 0.8954, 0.9051, 0.3875], ["Hf", 0.0557, 0.6768, 0.1608], ["O", 0.2163, 0.6021, 0.8273], ["O", 0.9747, 0.2926, 0.4479], ["Zr", 0.1821, 0.182, 0.9012], ["O", 0.4402, 0.3118, 0.8007], ["O", 0.9312, 0.6803, 0.4975], ["O", 0.2784, 0.0454, 0.0283], ["O", 0.6547, 0.496, 0.8964], ["Hf", 0.529, 0.1685, 0.7018], ["O", 0.8452, 0.0433, 0.8346], ["O", 0.0567, 0.3531, 0.245], ["O", 0.6018, 0.3629, 0.3863], ["O", 0.4624, 0.7715, 0.425], ["O", 0.1957, 0.2566, 0.5196], ["O", 0.7969, 0.1571, 0.0929], ["O", 0.8284, 0.785, 0.8546], ["Zr", 0.5235, 0.3599, 0.9635], ["O", 0.6638, 0.5822, 0.6564], ["O", 0.9046, 0.6062, 0.2724], ["O", 0.848, 0.1595, 0.5973], ["O", 0.4492, 0.4399, 0.5914], ["O", 0.7663, 0.1048, 0.3662]]}, "run_times": ["r²SCAN and HSE06 on the channel's crystal in our DFT code (8 atoms): 40 s on 16 vCPUs (AMD EPYC).", "melt, quench and vibrations of the glass with PET-MAD, 6 runs (99 atoms): 1,718 to 1,877 s each on 4 vCPUs (AMD EPYC).", "r²SCAN relaxation of the glass in our DFT code, 6 runs (99 atoms): 141 to 843 s each on 16 vCPUs (AMD EPYC, Intel Xeon).", "levels of the glass in our DFT code, once with HSE06 and twice with dielectric-dependent PBE0, 6 runs (99 atoms): 269 to 452 s each on 16 vCPUs (AMD EPYC).", "melt and quench of the insulator on the channel with PET-MAD, 10 runs (224 atoms): 960 to 1,468 s each on 16 vCPUs (AMD EPYC).", "r²SCAN relaxation of the stack in our DFT code, 10 runs (224 atoms): 193 to 533 s each on 16 vCPUs (AMD EPYC, Intel Xeon)."]}